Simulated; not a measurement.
{"formula": "Li2TaNbO6", "space_group": "R3", "property": "core-level shift in X-ray photoemission", "of": {"line": "O 1s", "reference": "IrO₂, in space group 136"}, "method": {"name": "r²SCAN without spin–orbit coupling, with a core electron taken out of one atom in a supercell of 80 atoms, and the valence electrons relaxed (ΔSCF). Our own script subtracts the reference crystal's result", "program": "VASP 6.6.1, with our DFT code and pydefect 0.10.1 for a charged supercell's images", "known_error": "In our tests on 16 lines of oxides with a gap, 11 shifts were 0.4 to 1.5 eV above the measured ones, by 1.1 on average, and the others, which were Ti's and those of the narrow-gap Bi₂O₂Se, were up to 0.8 below them."}, "notes": ["The hole leaves the supercell charged. The screening part includes a correction of +0.46 eV for its periodic images, with the electrons' permittivity of 4.7 to 4.8 that our DFT code gives in r²SCAN.", "Counted from the valence band's top, as the known error's measurements of such crystals are too, a shift tells as much of that top as of the atom's charge. Counted from the Fermi level, as most spectra are, the line would lie higher by up to that top's real distance from the conduction band. The top is r²SCAN's, whose error differs between kinds of state, so a small shift between two crystals with unlike tops may be the functional's.", "The sites of O are numbered as the structure lists them, and a value without a site is the mean over its atoms.", "A positive shift is a higher binding energy than the reference's. The initial-state part is from the level's depth in the ground state, and the screening part is positive where the hole is screened less well than in the reference. Satellites, vibrations and surfaces are left out.", "The level's depth is from the crystal's own cell, and the screening part from two runs of the supercell with the same settings, with the hole and without. There the hole's atom is a species of its own, and the others may have softer PAW files.", "The reference was calculated at its measured structure.", "The remaining notes are on the crystal's structure and ground state.", "In a wide-gap oxide of Ti, V, Nb, Ta, Mo or W, the gap in r²SCAN is typically 0 to 15% below the measured edge of absorption, by our tests."], "structure": {"cell": {"a": 5.136, "c": 13.84}, "sites": [["Li", "3a", 0, 0, 0], ["Li", "3a", 0, 0, 0.4965], ["Ta", "3a", 0, 0, 0.7152], ["Nb", "3a", 0, 0, 0.2159], ["O", "9b", 0.0456, 0.3437, 0.7814], ["O", "9b", 0.0466, 0.7029, 0.2817]], "relaxed_in": "r²SCAN", "starting_structure": "an ordered model of a disordered alloy, made by putting other elements into a structure from the Materials Project or the Crystallography Open Database and relaxing it with the learned potential PET-OMat"}, "values": {"binding_energy_from_the_valence_band_top_eV": 527.6, "binding_energy_shift_eV": -2.4, "initial_state_part_eV": -3.84, "screening_part_eV": 1.44, "binding_energy_from_the_valence_band_top_by_site_eV": {"O1": 527.57, "O2": 527.62}, "binding_energy_shift_by_site_eV": {"O1": -2.43, "O2": -2.38}, "initial_state_part_by_site_eV": {"O1": -3.91, "O2": -3.77}, "screening_part_by_site_eV": {"O1": 1.48, "O2": 1.4}, "counted_from": "the valence band's top", "reference_counted_from": "the Fermi level"}, "ground_state": {"method": "r²SCAN", "program": "our DFT code", "energy_above_hull_meV_per_atom": 2, "magnetic_order": "none"}, "run_times": {"this_property": ["Our DFT code, r²SCAN DFPT permittivity and Born charges with their ground state (10 atoms, 98 k-points, further k-points of its own for the field's response): 8 s on 16 vCPUs (AMD EPYC).", "pydefect, image-charge correction: 2 s on 4 vCPUs (Intel Xeon).", "Its runs, timed or not, include those on its reference."]}}